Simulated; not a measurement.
{"material": "Fm-3m ZrN(100) on P6/mmm TaB₂(10-12)", "family": "joints between two conductors", "design": {"substrate": "TaB2", "film": "ZrN", "fit": 1}, "method": "One abrupt interface between two stoichiometric slabs in vacuum, at 0 K, with the film strained to the substrate. Each crystal was relaxed beforehand in r²SCAN+rVV10 in VASP. The learned potential PET-MAD ranked its faces and endings, and with D3 chose the arrangement, and but for a ferromagnet set the film's thinning and inner displacements and each slab's far face, which DFT holds as they are. r²SCAN+rVV10 in our DFT code (PAW, 480 eV, dipole correction) relaxed up to 6 Å on each side of the interface, and the same atoms of each slab alone, for up to three pairs of endings. The values are those of the pair with the highest work of separation less what its two cuts cost in the potential.", "check_against_measurements": {"summary": "The works were compared with published values for 30 pairs. The 6 pairs of solid elements, whose values rest on estimated surface energies, were 0.27 J/m² off (root mean square), but the 24 of a metal on a carbide, nitride or boride, mostly measured as liquid drops and then raised by 28% (the median by which the solid metals' calculated surface energies exceed their liquids' measured surface tensions), were 1.3 J/m² too high on average, and their differences hardly beat predicting none (1.15 against 1.26 J/m²). The work functions of 41 faces, nearly all of elements, were 0.31 eV off, and 0.11 eV too low on average. Works between other compounds, and the distance, are unchecked. About a fifth of the library was added after this comparison: most of its magnets, ordered alloys and semimetals, every crystal of over 24 atoms, and those with Pr, Nd or a noble gas.", "properties": {"work of separation": {"bar": "missed, with an error in a change of 1.18 J/m², against a bar of 0.45 and 1.44 for predicting no change", "least_change_taken_as_resolved": "1.45 J/m²"}, "contact potential": {"bar": "missed, with an error in a change of 0.41 eV, against a bar of 0.30 and 0.82 for predicting no change", "least_change_taken_as_resolved": "0.45 eV"}}}, "known_limit": "Where a line on other endings gives only their values, their warnings weren't printed. Such an ending may have a field, charge in its bands, next to no gap or rearranged atoms, as about half of those in a test of junctions did.", "warnings": ["Nothing tests whether the two crystals would react, or whether this interface could be grown. Other faces, endings or oxygen contents can give very different values."], "substrate": {"formula": "TaB2", "space_group": "P6/mmm", "lattice_lengths_A": [3.082, 3.082, 3.31], "face": "(10-12)", "cells_in_the_ending": 1, "outer_planes_before_relaxing": "Ta, B at 0.5 Å, B at 0.9 Å, Ta at 1.4 Å", "bare_work_function_eV": 4.14}, "film": {"formula": "ZrN", "space_group": "Fm-3m", "lattice_lengths_A": [4.58, 4.58, 4.58], "face": "(100)", "cells_in_the_ending": 1, "outer_planes_before_relaxing": "ZrN, ZrN at 2.3 Å", "bare_work_function_eV": 2.13}, "fit": "2 cells of ZrN(100) on 1 of TaB₂(10-12), with [011] along [1-210], in 19.4 Å² and 48 atoms; the film is strained by −3.0% and −4.8% in the plane and +1.3% along its normal", "values": {"work_of_separation_J_per_m2": 3.97, "shortest_distance_across_A": 2.22, "contact_potential_eV": -2.01}, "standard_errors": {}, "definitions": {"work_of_separation_J_per_m2": "The energy to part the interface into two relaxed slabs, with the film still strained.", "shortest_distance_across_A": "The shortest distance between an atom of the substrate and one of the film.", "contact_potential_eV": "The film's work function less the substrate's, on the bare faces that join."}, "search": ["the learned potential PET-MAD, with D3's dispersion, relaxed 32 placings of 2 pairs of endings, and has a work of separation of 3.98 J/m² for this one", "TaB₂ ends, before relaxing and in one cell of its face, in Ta, B at 0.5 Å, B at 0.9 Å, Ta at 1.4 Å", "ZrN ends, before relaxing and in one cell of its face, in ZrN, ZrN at 2.3 Å"], "other_endings": ["in the same DFT with TaB₂ ending in B, B at 0.5 Å, Ta at 0.9 Å, B at 1.4 Å, which ranks 1.19 J/m² behind: contact potential −2.87 eV and work of separation 2.79 J/m²"], "bonding": "shortest distance across 2.22 Å (N–Ta, the film's atom first); contacts within 1.17 times their covalent radii and 0.7 Å of both atoms' shortest: N–Ta 5.2 per nm² at 2.22 Å, Zr–B 15.5 per nm² at 2.60–2.71 Å, Zr–Ta 5.2 per nm² at 3.54 Å", "structure": {"cell_A": [[3.082, 0.0, 0.0], [0.0, 6.281, 0.0], [0.0, 0.0, 38.4]], "symbols": "B B Ta B B Ta B B Ta B B Ta B B Ta B B Ta B B Ta B B Ta Zr N Zr N Zr N Zr N Zr N Zr N Zr N Zr N Zr N Zr N Zr N Zr N", "substrate_atoms": 24, "positions_from_the_learned_potential_A": [[0.0, 4.45, 7.04], [1.54, 5.24, 7.29], [1.54, 2.97, 7.87], [1.54, 0.52, 8.09], [0.0, 1.27, 8.54], [0.0, 5.21, 9.22], [0.0, 2.79, 9.65], [1.54, 3.58, 10.12], [1.54, 1.2, 10.55], [1.54, 5.12, 11.05], [0.0, 5.88, 11.51], [3.08, 3.49, 11.96], [3.08, 1.1, 12.43], [1.54, 1.85, 12.9], [1.54, 5.74, 13.37], [1.54, 3.37, 13.85], [3.08, 4.12, 14.32], [3.08, 1.75, 14.78], [3.08, 5.64, 15.21], [1.54, 0.14, 15.66], [1.54, 4.05, 16.19], [1.54, 1.71, 16.67], [3.08, 2.42, 17.08], [3.08, 0.12, 17.4], [3.08, 3.55, 31.12], [1.54, 1.98, 31.36], [1.54, 5.12, 28.9], [3.08, 3.55, 28.94], [3.08, 3.55, 26.6], [1.54, 5.12, 26.6], [1.54, 5.12, 24.28], [3.08, 3.55, 24.28], [3.08, 3.54, 21.98], [1.54, 5.13, 21.92], [1.54, 5.06, 19.59], [3.08, 3.51, 19.81], [3.08, 0.41, 31.12], [1.54, 5.12, 31.36], [1.54, 1.98, 28.9], [3.08, 0.41, 28.94], [3.08, 0.41, 26.6], [1.54, 1.98, 26.6], [1.54, 1.98, 24.28], [3.08, 0.41, 24.28], [3.08, 0.43, 21.9], [1.54, 1.97, 21.94], [1.54, 2.05, 19.19], [3.08, 0.44, 19.6]], "relaxed_positions_A": [[0.0, 4.45, 7.04], [1.54, 5.24, 7.29], [1.54, 2.97, 7.87], [1.54, 0.52, 8.09], [0.0, 1.27, 8.54], [0.0, 5.21, 9.22], [0.0, 2.79, 9.65], [1.54, 3.58, 10.12], [1.54, 1.2, 10.55], [1.54, 5.12, 11.05], [0.0, 5.88, 11.51], [3.08, 3.49, 11.96], [3.08, 1.11, 12.43], [1.54, 1.87, 12.9], [1.54, 5.76, 13.36], [1.54, 3.39, 13.85], [3.08, 4.13, 14.32], [3.08, 1.75, 14.76], [3.08, 5.65, 15.24], [1.54, 0.14, 15.67], [1.54, 4.04, 16.17], [1.54, 1.73, 16.69], [3.08, 2.46, 17.08], [3.08, 0.16, 17.42], [3.08, 3.52, 31.12], [1.54, 1.95, 31.36], [1.54, 5.09, 28.9], [3.08, 3.52, 28.94], [3.08, 3.52, 26.6], [1.54, 5.09, 26.6], [1.54, 5.09, 24.28], [3.08, 3.52, 24.28], [3.08, 3.51, 21.98], [1.54, 5.1, 21.89], [1.54, 5.03, 19.57], [3.08, 3.48, 19.8], [3.08, 0.38, 31.12], [1.54, 5.09, 31.36], [1.54, 1.95, 28.9], [3.08, 0.38, 28.94], [3.08, 0.38, 26.6], [1.54, 1.95, 26.6], [1.54, 1.95, 24.28], [3.08, 0.38, 24.28], [3.08, 0.39, 21.9], [1.54, 1.94, 21.9], [1.54, 2.01, 19.27], [3.08, 0.39, 19.63]], "largest_force_eV_per_A": 0.02}, "run_times": ["structure search with the learned potential PET-MAD and D3 (48 atoms): 81 s on 16 vCPUs (AMD EPYC).", "r²SCAN+rVV10 relaxation of a slab in our DFT code, 5 runs (24 to 48 atoms): 30 to 86 s each on 16 vCPUs (AMD EPYC).", "r²SCAN+rVV10 single point of a slab in our DFT code, 5 runs (24 to 48 atoms): 11 to 77 s each on 16 vCPUs (AMD EPYC, Intel Xeon)."]}